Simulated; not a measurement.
{"formula": "C10H10Cl6OZr", "space_group": "P-1", "property": "refractive index and optical absorption", "method": {"name": "r²SCAN+rVV10 by independent particles, moved to HSE06's gap, without excitons, local fields, phonons or spin–orbit coupling", "program": "dft", "known_error": "In our tests on three crystals of molecules or rare-gas atoms the refractive index was 6 to 9% too high, partly because their relaxed cells are denser than the measured ones."}, "notes": ["The onsets rest on HSE06's gap, which is too narrow in such crystals, and leave out excitons, which lower a real edge and so take back much of that error, or reverse it. In our two tests, that gap lay 0.3 and 0.4 eV above the measured edge of absorption.", "Coordinates of k are in the reciprocal axes of the conventional cell.", "The remaining notes are on the crystal's structure and ground state.", "In a crystal of molecules, the gap in r²SCAN+rVV10 was typically 35 to 45% narrower than by G₀W₀ in our tests."], "values": {"refractive_index_at_long_wavelengths": 1.81, "electronic_permittivity": 3.28, "refractive_index_at_589_nm": 1.87, "refractive_index_at_589_nm_by_polarisation": {"at 46° from b": 1.74, "at 42° from a": 1.88, "at 12° from c": 1.98}, "birefringence_at_long_wavelengths": 0.187, "birefringence_at_589_nm": 0.239, "abbe_number": 17, "onset_of_direct_absorption_at_1_per_μm_eV": 3.71, "onset_above_band_gap_eV": 0.03, "onset_of_direct_absorption_at_10_per_μm_eV": 3.78, "direct_absorption_at_589_nm_per_μm": 0, "efficiency_of_an_ideal_solar_cell_0.5_μm_thick_by_direct_absorption_percent": 0.5}, "structure": {"cell": {"a": 9.188, "b": 9.608, "c": 9.963, "alpha": 65.28, "beta": 74.63, "gamma": 85.19}, "sites": [["Zr", "2i", 0.1698, 0.1587, 0.4218], ["H", "2i", 0.0422, 0.1658, 0.8322], ["H", "2i", 0.105, 0.1791, 0.0557], ["H", "2i", 0.1819, 0.7053, 0.2509], ["H", "2i", 0.1646, 0.4686, 0.7366], ["H", "2i", 0.2701, 0.6375, 0.6145], ["H", "2i", 0.3147, 0.4184, 0.9132], ["H", "2i", 0.352, 0.5684, 0.1143], ["H", "2i", 0.4174, 0.5907, 0.7921], ["H", "2i", 0.3957, 0.9176, 0.1987], ["H", "2i", 0.4946, 0.9087, 0.3365], ["C", "2i", 0.0061, 0.2328, 0.018], ["C", "2i", 0.0294, 0.774, 0.1054], ["C", "2i", 0.0803, 0.6641, 0.7763], ["C", "2i", 0.0899, 0.6867, 0.9068], ["C", "2i", 0.1574, 0.7009, 0.1522], ["C", "2i", 0.2086, 0.5726, 0.7334], ["C", "2i", 0.2196, 0.6153, 0.9513], ["C", "2i", 0.2535, 0.6224, 0.0761], ["C", "2i", 0.3029, 0.541, 0.8486], ["C", "2i", 0.4896, 0.8709, 0.2492], ["O", "2i", 0.0215, 0.2875, 0.2932], ["Cl", "2i", 0.0815, 0.9386, 0.3635], ["Cl", "2i", 0.204, 0.3537, 0.4982], ["Cl", "2i", 0.302, 0.964, 0.5859], ["Cl", "2i", 0.3418, 0.0629, 0.8989], ["Cl", "2i", 0.3722, 0.2257, 0.1959], ["Cl", "2i", 0.4675, 0.6677, 0.3356]], "relaxed_in": "r²SCAN+rVV10", "starting_structure": "a measured one from the Crystallography Open Database"}, "ground_state": {"method": "r²SCAN+rVV10", "program": "dft", "energy_above_hull_meV_per_atom": 117, "magnetic_order": "none"}, "notes_on_the_results": {"notes": ["Every transition is moved up by 0.71 eV, which makes the least direct gap 3.71 eV, as in HSE06. The band gap in HSE06 is 3.68 eV, and without phonons nothing is absorbed between the two.", "The transition across r²SCAN+rVV10's least direct gap, at a point near k = (0.53, 0.25, 0.29), is weak: its Kane energy 2|p|²/m is 0.08 eV, as a mean over polarisations. The first transition at that point whose mean Kane energy is 1 eV or more lies 0.42 eV higher. But absorption is strong just above that gap, so the transition across the least direct gap doesn't describe the edge.", "Some polarisation reaches 1 per μm at 3.71 eV, and at 4.14 eV all of them do, a spread of 0.43 eV. The first polarisation lies at 38° from a and the last at 26° from a, 59° apart.", "Up to 11 eV, the mean ε₂, smoothed by 0.1 eV, has 5 peaks, of which the lowest in energy and the most prominent are 2.4 at 4.1 eV, 3.6 at 5.9 eV, 2.4 at 8.6 eV and 2.2 at 9.5 eV."]}, "run_times": {"this_property": ["HSE06 single point with band energies (56 atoms, 12 k-points, bands at 7 k-points): 87 s on 32 vCPUs (Intel Xeon).", "r²SCAN+rVV10 single point with independent-particle optics (56 atoms, 3×3×3 k-mesh, 285 bands, k·p interpolation between the k-points): 59 s on 16 vCPUs (AMD EPYC).", "r²SCAN+rVV10 single point with independent-particle optics (56 atoms, 3×3×3 k-mesh, 1 k-point for the optics, 97 empty bands): 42 s on 16 vCPUs (Intel Xeon).", "Together these used 73 vCPU-minutes."]}}